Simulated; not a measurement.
{"property": "core-level binding energies and their shifts (XPS)", "surface": "hydroxylated monoclinic ZrO₂(-111), with 4.5 bridging OH per nm²", "species": "What this step leaves on the surface.", "step": "Co-reactant's ligand exchange, on hydroxylated monoclinic ZrO₂(-111), with 4.5 bridging OH per nm²: first HfCp(NMe₂)₃ binds at O–H and loses NMe₂ as HNMe₂; and in this step H₂O replaces the grafted group's NMe₂ with OH, releasing HNMe₂", "equation": "O–Hf(C₅H₅)(NMe₂)₂* + H₂O → O–Hf(C₅H₅)(NMe₂)(OH)* + HNMe₂", "notation": "A star marks what is bound to the surface. The atoms before a grafted atom count the surface's hydrogens that its ligands have taken, and it may be bonded to more. Cp is cyclopentadienyl and NMe₂ is dimethylamido.", "molecules": ["HfCp(NMe₂)₃, (cyclopentadienyl)tris(dimethylamido)hafnium", "H₂O, water", "HNMe₂, dimethylamine"], "structure_from": "r²SCAN+rVV10 in our DFT code relaxed it, after a search with a learned potential. In that functional the step's energy is -1.62 eV, where a negative one is downhill. That doesn't show that the step occurs, and the product may have lower forms.", "series": ["Core levels after a step on several surfaces: first HfCp(NMe₂)₃ binds at X–H and loses NMe₂ as HNMe₂; and in this step H₂O replaces the grafted group's NMe₂ with OH, releasing HNMe₂, changing the surface", "Core levels after a step on hydroxylated monoclinic ZrO₂(-111), with 4.5 bridging OH per nm²: first M(C₅H₅)(NMe₂)₃ binds at O–H and loses NMe₂ as HNMe₂; and in this step H₂O replaces the grafted group's NMe₂ with OH, releasing HNMe₂, changing the central atom M", "Core levels after a step on hydroxylated monoclinic ZrO₂(-111), with 4.5 bridging OH per nm²: first a precursor of Hf binds at O–H and loses NMe₂ as HNMe₂; and in this step H₂O replaces the grafted group's NMe₂ with OH, releasing HNMe₂, changing the rest of the precursor"], "slab": "The slab was cut from the bulk crystal, with 3 trilayers, of which the lowest is held. Water was split on it, at places that were sought with the learned potential PET-MAD and ranked in r²SCAN+rVV10. Its back has the same ending, which is held too. Here its cell has 79 O, 36 Zr, 23 H, Hf, 7 C and N in all, on 1.33 nm², which makes 0.75 of the added species per nm². Every OH bridges two Zr, whereas half of those on the like face of HfO₂ are terminal, so the two differ in their sites as well as their cation.", "definition": "A binding energy is the energy that takes one electron out of that atom's core shell, with the other electrons relaxed and the nuclei held, as in the main line of an X-ray photoelectron spectrum (XPS). It counts from the clean face's vacuum level, with the substrate's own lines held where they are on the clean face, as spectra are aligned in practice. A measured spectrum counts from the sample's Fermi level, and so lies several eV lower, so it's the distances between the lines here, the substrate's included, that compare with one. A shift is this line less the other, so that a positive one is a higher binding energy. Its initial-state part is the change in the depth of the shell's Kohn–Sham level without a hole, and its final-state part is the rest, which is negative where the hole is better screened. Satellites, multiplets and vibrations are left out.", "method": "Plane-wave PAW DFT in VASP 6.6.1, in r²SCAN, HSE06 and PBEsol, all on that one structure, with a cutoff of 450 eV, real-space projectors, Gaussian smearing of 0.05 eV, the Γ point, and the Coulomb kernel cut off across the vacuum. The PAW files are O, Zr_sv, H, Hf_sv_GW, C and N_GW. Each energy is the difference of two self-consistent total energies, with and without the hole (ΔSCF). The hole is spherical and has no spin, and the rest of the core is frozen. The runs have no spin. The electron leaves the slab. Our own classical correction turns the thin slab, with a hole in every cell, into a thick solid with one hole. It treats the hole as a charge in a layered dielectric (after Komsa and Pasquarello, Phys. Rev. Lett. 110, 095505, 2013), whose permittivity is the slab's own answer to a field in r²SCAN. With a hole the bands' fillings are held, with few or no empty bands, so VASP's warnings of too few bands and of their order are expected. The energy is minimised until a step gains under 3 meV, or for at most 16 steps (twice, if those still gain over 30), in PBEsol from the ground state's orbitals, and then in each other functional from the last one's. That aims at the state which grows out of the ground state, though where the hole pulls an empty level down, electrons can drift into it. Charges are Bader's, from critic2, and count the hole's own. They're only a rough guide to a shift, since a hole makes its atom's basin swell, and the border between two atoms of one element moves easily. So a species' gain of Bader electrons overstates what the hole draws from the slab, most of all where its atom is bonded to the surface. A bond here is a distance within about 0.4 Å of the sum of two covalent radii.", "scale": "The calculation gives only differences, so each functional is made to match one measured line of each element, which no shift depends on: Hf 4f7/2 at 14.2 eV from the Fermi level in hafnium (as given by the X-Ray Data Booklet), with HSE06 made to match r²SCAN on HfCl4 gas instead; O 1s at 539.9 eV in H2O gas (as given by Ozaki et al., 2016); N 1s at 405.52 eV in NH3 gas (as given by Jana and Herbert, 2023); C 1s at 290.84 eV in CH4 gas (as given by Wang and Chong, 2025); Zr 3d5/2 at 178.8 eV from the Fermi level in zirconium (as given by the X-Ray Data Booklet), with HSE06 made to match r²SCAN on ZrCl4 gas instead. ", "known_errors": "Our lab check was on OH, water and small molecules on oxides, half of them on TiO₂. r²SCAN missed 14 measured shifts between two lines of one element in one sample by 0.30 eV on average, or 11% of their mean size (HSE06 by 0.31 eV and PBEsol by 0.29 eV), and by 1.1 at most, and had the right sign in 14 of the 14 of 0.2 eV or more. It missed 4 distances between lines of unlike elements by 0.34 eV on average, or 0.16% (HSE06 by 0.26 eV and PBEsol by 0.53 eV), and by 0.5 at most. That met our own marks. It had no case like this one, with such a species on this sort of substrate, so these values' errors may be larger. A transition metal's own line in a compound is less sure: r²SCAN missed 6 measured shifts of Ti, Cr, Fe and Co between gases by 0.45 eV on average, or 18% (HSE06 by 0.30 eV). The scale of Hf and Zr is set in a metallic crystal, and carries over to other materials less well. On such scales r²SCAN's binding energies of gases were off from measurements by -0.1 to +0.1 eV for Sn, -1.2 to -0.3 eV for Ti, -1.1 to -0.3 eV for Cr, +0.3 to +0.4 eV for Fe and +0.2 to +0.9 eV for Co (at most 0.3%), and no other element was tested. A distance between such a line and another element's has that error too, and shifts between like compounds should be surer. On the molecules by which we chose the PAW files, r²SCAN's shifts differed on average from those of all-electron PySCF, whose whole core relaxes, by 0.04 eV for Hf (2%; 3 molecules; 0.25 eV in the final-state part alone), 0.03 eV for O (2%; 8 molecules; 0.05 eV in the final-state part alone), 0.04 eV for N (1%; 8 molecules; 0.02 eV in the final-state part alone), 0.05 eV for C (1%; 10 molecules; 0.03 eV in the final-state part alone) and 0.05 eV for Zr (2%; 4 molecules; 0.05 eV in the final-state part alone). In tests on a few insulators and semiconductors, a line moved by 0.03 eV on average and 0.16 at most with the holes twice as far apart, at the same coverage (21 holes, in PBEsol); by 0.03 eV on average and 0.10 at most with a thicker slab (9 holes, in PBEsol); by 0.01 eV on average and 0.08 at most with a finer k-mesh (15 holes, in PBEsol); by 0.03 eV on average and 0.13 at most with a cutoff of 600 eV and exact projectors (9 holes, in r²SCAN). Between our thin slabs of one compound, the distance of the substrate's own lines from each other varies by up to about 0.4 eV (0.7 in SrTiO₃). No shift of a surface species from a free molecule was checked against measurements, and such a one also has the error of the face's vacuum level. The lines are for this coverage, and include the field of the species in the other cells. In three PBEsol tests outside metals, a quarter of the coverage moved a line by 0.14 to 0.37 eV, or 14 to 27% of the species' change to the vacuum level. A line also depends on its structure: bonds 0.02 Å shorter moved one molecule's Hf 4f by 0.22 eV.", "substrate": {"about": "Its own lines are of a hole on one atom near the clean slab's middle, which is only 5 Å under its outermost atoms, moved by their initial-state shifts to the mean of that element's atoms there.", "binding_energy_eV": {"Zr 3d5/2": {"r²SCAN": 186.1, "HSE06": 186.12, "PBEsol": 185.78}, "O 1s": {"r²SCAN": 534.66, "HSE06": 534.63, "PBEsol": 534.83}}, "standard_deviation_of_those_atoms'_levels_in_r²SCAN_eV": {"Zr": 0.05, "O": 0.22}, "electronic_permittivity_in_the_slab's_middle_in_r²SCAN": 4.9, "change_of_the_vacuum_level_from_the_clean_face's_in_r²SCAN_eV": -0.22}, "lines": [{"line": "Hf 4f7/2", "atom": "Hf1", "which_is": "Hf in C7H12HfNO, bonded to O, N and 5 C, and to 2 O of the surface", "atoms_like_it_with_itself": 1, "bond_lengths_ang": {"O": [2.09], "N": [2.18], "C": [2.55, 2.55, 2.55, 2.56, 2.56], "surface O": [1.94, 2.17]}, "height_over_the_clean_face's_outermost_heavy_atom_ang": 1.2, "binding_energy_eV": {"r²SCAN": 20.8, "HSE06": 20.74, "PBEsol": 20.52}, "shifts": [{"from": "free HfCp(NMe2)3's Hf bonded to 3 N and 5 C", "eV": {"r²SCAN": 0.36, "HSE06": 0.36, "PBEsol": 0.35}, "initial-state_part_in_r²SCAN_eV": 1.18, "final-state_part_in_r²SCAN_eV": -0.82}], "in_r²SCAN": {"bader_charge_without_and_with_the_hole_e": [2.4, 2.41], "species'_gain_of_bader_electrons_with_the_hole": 0.38, "correction_for_the_hole's_images_already_included_eV": 2.71}}, {"line": "O 1s", "atom": "O2", "which_is": "O in C7H12HfNO, bonded to H and Hf, and to Zr of the surface", "atoms_like_it_with_itself": 1, "bond_lengths_ang": {"H": [0.96], "Hf": [2.09], "surface Zr": [2.28]}, "hydrogen_bonds": ["accepted from O, 2.18 Å from the H"], "height_over_the_clean_face's_outermost_heavy_atom_ang": 0.6, "binding_energy_eV": {"r²SCAN": 536.73, "HSE06": 536.72, "PBEsol": 536.76}, "shifts": [{"from": "the substrate's own line", "eV": {"r²SCAN": 2.07, "HSE06": 2.09, "PBEsol": 1.93}, "initial-state_part_in_r²SCAN_eV": 1.04, "final-state_part_in_r²SCAN_eV": 1.03}, {"from": "free H2O's O bonded to 2 H", "eV": {"r²SCAN": -3.17, "HSE06": -3.18, "PBEsol": -3.14}, "initial-state_part_in_r²SCAN_eV": 0.26, "final-state_part_in_r²SCAN_eV": -3.43}], "in_r²SCAN": {"bader_charge_without_and_with_the_hole_e": [-1.32, -0.83], "species'_gain_of_bader_electrons_with_the_hole": 0.2, "correction_for_the_hole's_images_already_included_eV": 2.59}}, {"line": "N 1s", "atom": "N3", "which_is": "N in C7H12HfNO, bonded to 2 C and Hf, and to Zr of the surface", "atoms_like_it_with_itself": 1, "bond_lengths_ang": {"C": [1.47, 1.48], "Hf": [2.18], "surface Zr": [2.5]}, "height_over_the_clean_face's_outermost_heavy_atom_ang": 1.2, "binding_energy_eV": {"r²SCAN": 402.89, "HSE06": 402.98, "PBEsol": 403.07}, "shifts": [{"from": "free HfCp(NMe2)3's N bonded to 2 C and Hf (the mean of 3 such atoms, at 402.88 eV in r²SCAN, which lie from 402.71 to 402.98)", "eV": {"r²SCAN": 0.02, "HSE06": 0.11, "PBEsol": -0.01}, "initial-state_part_in_r²SCAN_eV": 1.08, "final-state_part_in_r²SCAN_eV": -1.06}], "in_r²SCAN": {"bader_charge_without_and_with_the_hole_e": [-1.3, -1.21], "species'_gain_of_bader_electrons_with_the_hole": 0.21, "correction_for_the_hole's_images_already_included_eV": 2.68}}, {"line": "C 1s", "atom": "C4", "which_is": "C in C7H12HfNO, bonded to 3 H and N", "atoms_like_it_with_itself": 2, "bond_lengths_ang": {"H": [1.09, 1.1, 1.1], "N": [1.47]}, "height_over_the_clean_face's_outermost_heavy_atom_ang": 1.9, "binding_energy_eV": {"r²SCAN": 290.21, "HSE06": 290.25, "PBEsol": 290.16}, "shifts": [{"from": "free HfCp(NMe2)3's C bonded to 3 H and N", "eV": {"r²SCAN": -0.54, "HSE06": -0.51, "PBEsol": -0.57}, "initial-state_part_in_r²SCAN_eV": 0.44, "final-state_part_in_r²SCAN_eV": -0.98}], "in_r²SCAN": {"bader_charge_without_and_with_the_hole_e": [0.33, -0.78], "species'_gain_of_bader_electrons_with_the_hole": 0.15, "correction_for_the_hole's_images_already_included_eV": 2.76}}, {"line": "C 1s", "atom": "C5", "which_is": "C in C7H12HfNO, bonded to H, 2 C and Hf", "atoms_like_it_with_itself": 5, "bond_lengths_ang": {"H": [1.08], "C": [1.41, 1.42], "Hf": [2.56]}, "height_over_the_clean_face's_outermost_heavy_atom_ang": 3.5, "binding_energy_eV": {"r²SCAN": 289.53, "HSE06": 289.63, "PBEsol": 289.59}, "shifts": [{"from": "free HfCp(NMe2)3's C bonded to H, 2 C and Hf", "eV": {"r²SCAN": -0.4, "HSE06": -0.4, "PBEsol": -0.39}, "initial-state_part_in_r²SCAN_eV": 0.4, "final-state_part_in_r²SCAN_eV": -0.8}], "in_r²SCAN": {"bader_charge_without_and_with_the_hole_e": [-0.17, -1.28], "species'_gain_of_bader_electrons_with_the_hole": 0.19, "range_of_the_like_atoms'_initial-state_shifts_from_this_one_eV": [-0.11, 0.08], "correction_for_the_hole's_images_already_included_eV": 2.94}}, {"line": "Zr 3d5/2", "atom": "Zr6", "which_is": "surface Zr bonded to 6 O, and to O of the species", "atoms_like_it_with_itself": 1, "bond_lengths_ang": {"O": [2.04, 2.08, 2.09, 2.18, 2.24, 2.28], "species O": [2.28]}, "height_over_the_clean_face's_outermost_heavy_atom_ang": -1.6, "binding_energy_eV": {"r²SCAN": 186.12, "HSE06": 186.14, "PBEsol": 185.8}, "shifts": [{"from": "the substrate's own line", "eV": {"r²SCAN": 0.01, "HSE06": 0.01, "PBEsol": 0.02}, "initial-state_part_in_r²SCAN_eV": -0.07, "final-state_part_in_r²SCAN_eV": 0.08}], "in_r²SCAN": {"bader_charge_without_and_with_the_hole_e": [2.66, 2.71], "correction_for_the_hole's_images_already_included_eV": 2.36}}, {"line": "O 1s", "atom": "O7", "which_is": "surface O bonded to 3 Zr, and to Hf of the species", "atoms_like_it_with_itself": 1, "bond_lengths_ang": {"Zr": [2.22, 2.24, 2.28], "species Hf": [2.17]}, "height_over_the_clean_face's_outermost_heavy_atom_ang": -0.9, "binding_energy_eV": {"r²SCAN": 534.68, "HSE06": 534.71, "PBEsol": 534.87}, "shifts": [{"from": "the substrate's own line", "eV": {"r²SCAN": 0.02, "HSE06": 0.07, "PBEsol": 0.04}, "initial-state_part_in_r²SCAN_eV": 0.0, "final-state_part_in_r²SCAN_eV": 0.02}], "in_r²SCAN": {"bader_charge_without_and_with_the_hole_e": [-1.35, -0.84], "correction_for_the_hole's_images_already_included_eV": 2.46}}, {"line": "Zr 3d5/2", "atom": "Zr8", "which_is": "surface Zr bonded to 6 O, and to N of the species", "atoms_like_it_with_itself": 1, "bond_lengths_ang": {"O": [2.07, 2.12, 2.15, 2.2, 2.22, 2.24], "species N": [2.5]}, "height_over_the_clean_face's_outermost_heavy_atom_ang": -1.2, "binding_energy_eV": {"r²SCAN": 186.28, "HSE06": 186.33, "PBEsol": 185.95}, "shifts": [{"from": "the substrate's own line", "eV": {"r²SCAN": 0.18, "HSE06": 0.21, "PBEsol": 0.17}, "initial-state_part_in_r²SCAN_eV": 0.21, "final-state_part_in_r²SCAN_eV": -0.03}], "in_r²SCAN": {"bader_charge_without_and_with_the_hole_e": [2.65, 2.67], "correction_for_the_hole's_images_already_included_eV": 2.41}}, {"line": "O 1s", "atom": "O9", "which_is": "surface O bonded to Zr, and to Hf of the species", "atoms_like_it_with_itself": 1, "bond_lengths_ang": {"Zr": [2.05], "species Hf": [1.94]}, "hydrogen_bonds": ["accepted from O, 2.01 Å from the H"], "height_over_the_clean_face's_outermost_heavy_atom_ang": 0.3, "binding_energy_eV": {"r²SCAN": 534.21, "HSE06": 534.17, "PBEsol": 534.4}, "shifts": [{"from": "the substrate's own line", "eV": {"r²SCAN": -0.45, "HSE06": -0.46, "PBEsol": -0.43}, "initial-state_part_in_r²SCAN_eV": -0.47, "final-state_part_in_r²SCAN_eV": 0.02}], "in_r²SCAN": {"bader_charge_without_and_with_the_hole_e": [-1.24, -0.76], "correction_for_the_hole's_images_already_included_eV": 2.57}}], "agreement_of_the_functionals": {"shifts_whose_sign_they_agree_on": 7, "shifts_whose_sign_they_disagree_on": 0, "other_shifts_within_0.1_eV_of_zero_in_one_or_more": 3, "their_mean_span": "0.05 eV, or 7% of the shifts' mean size"}, "clean_face's_top_atoms'_binding_energies_in_r²SCAN_eV": ["O bonded to H and 2 Zr, 0.0 Å deep: 535.68", "O bonded to H and 2 Zr, 0.3 Å deep: 536.22", "Zr bonded to 7 O, 1.2 Å deep: 186.55", "O bonded to 3 Zr, 1.2 Å deep: 534.07", "Zr bonded to 6 O, 1.7 Å deep: 185.88", "O bonded to 4 Zr, 2.6 Å deep: 534.58", "Zr bonded to 7 O, 2.0 Å deep: 186.24", "O bonded to 3 Zr, 1.8 Å deep: 534.34", "O bonded to 3 Zr, 2.8 Å deep: 534.17"], "structure": {"about": "In Å, with z along the outward normal. The atoms with lines are numbered, and the rest of the species and the slab's nearest atoms follow.", "cell_ang": [[11.97, 0.0, 0.0], [-4.981, 11.115, 0.0], [0.0, 0.0, 25.0]], "atoms": ["Hf1 0.00 0.00 0.00", "O2 1.40 -1.45 -0.56", "N3 0.71 2.06 -0.02", "C4 1.87 2.53 0.76", "C5 0.76 -0.74 2.33", "Zr6 0.94 -1.87 -2.75", "O7 0.46 0.22 -2.11", "Zr8 1.41 2.20 -2.41", "O9 -1.75 0.07 -0.83", "C -1.34 0.16 2.16", "C -1.42 -1.19 1.76", "C -0.13 -1.75 1.86", "C 0.00 0.43 2.52", "H -2.16 0.87 2.17", "H -2.30 -1.69 1.40", "H 0.13 -2.77 1.62", "H 1.82 -0.85 2.51", "H 0.38 1.37 2.89", "C -0.43 2.92 0.35", "H 2.20 3.52 0.40", "H 1.62 2.64 1.82", "H 2.72 1.86 0.66", "H -1.33 2.62 -0.20", "H -0.65 2.85 1.42", "H -0.23 3.97 0.11", "H 1.67 -2.19 -0.01", "H -2.73 -1.67 -1.09", "O 0.88 -2.26 -4.75", "Zr -1.69 0.57 -2.82", "O 2.44 1.40 -4.01", "O 2.91 -1.26 -3.03", "O -0.36 -3.38 -2.09", "O 2.86 3.75 -2.37", "O 0.33 4.04 -2.13", "O 2.14 -3.66 -2.43", "H 2.71 0.21 -1.10", "O -0.40 2.16 -3.66", "O 3.07 1.03 -1.48", "O -1.16 -1.37 -3.50", "H -2.96 4.10 -0.95", "O -3.66 -0.02 -2.78", "O -2.73 2.41 -2.61", "O -2.66 4.89 -1.42", "O -3.24 -2.41 -1.46", "H 4.54 -1.22 -0.79", "Zr -1.50 4.04 -3.15", "Zr 4.07 -3.07 -2.90", "Zr 1.60 5.55 -2.82", "Zr -0.87 -1.28 -5.62", "Zr 4.19 0.34 -3.21"]}, "run_times": ["the ground state of a slab in VASP, in PBEsol and then r²SCAN and then HSE06, with its answer to a field (147 atoms): 5,765 s on 16 vCPUs (AMD EPYC).", "a core hole of a slab in VASP, in PBEsol and then r²SCAN and then HSE06, 9 runs (147 atoms): 1,808 to 3,346 s each on 16 vCPUs (AMD EPYC, Intel Xeon)."]}